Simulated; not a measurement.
{"formula": "Rb(NH3)2Cl", "space_group": "Ibam", "property": "relaxed structure and formation energy", "method": {"name": "r²SCAN+rVV10", "program": "dft", "known_error": "On layered crystals in our tests, it missed measured formation enthalpies by 0.08 eV per atom and volumes by 1.9% on average. Its competing phases and elements may have used any of our builds. Put on one zero, their energies agreed within 0.13 meV per atom in nine of ten, but about one magnetic run in fifty ended in another state."}, "notes": ["DFT took every step of the relaxation. No distortion of lower symmetry was looked for, except any that an order of spins or orbitals brings, so the crystal may be unstable against one.", "The hull is built from a list of measured and predicted phases of these elements, in the same method. Most of those were relaxed by a learned potential and then loosely by DFT, which in a few left the potential's cell as it was.", "The formation energy leaves out zero-point energy, which matters with so much hydrogen, and in our tests those of compounds rich in N–H bonds lay 0.06 to 0.19 eV per atom below their measured enthalpies.", "A label such as H1 counts that element's sites, in the structure's order.", "The formation energy is relative to bcc Rb, N₂ molecules, H₂ molecules and Cl₂ molecules.", "Our list of phases has no other structure of this formula, so none was compared.", "The gap in r²SCAN+rVV10 is typically 20 to 30% too narrow, by our tests."], "caution": "Some of these results are doubtful; see the notes after them.", "structure": {"cell": {"a": 6.947, "b": 7.029, "c": 9.691}, "sites": [["Rb", "4a", 0, 0, 0.25], ["N", "8j", 0.1885, 0.2181, 0], ["H", "8j", 0.1716, 0.6762, 0], ["H", "16k", 0.1708, 0.3066, 0.0824], ["Cl", "4b", 0.5, 0, 0.25]], "relaxed_in": "r²SCAN+rVV10", "before_relaxation": {"source": "a calculated one from the Alexandria database", "space_group": "C2/c", "cell": {"a": 11.265, "b": 8.324, "c": 6.882, "beta": 113.67}, "sites": [["Rb", "4e", 0, 0.1904, 0.25], ["N", "8f", 0.1918, 0.4189, 0.2028], ["H", "8f", 0.1391, 0.3995, 0.0438], ["H", "8f", 0.1833, 0.4619, 0.7309], ["H", "8f", 0.2135, 0.1037, 0.7722], ["Cl", "4e", 0, 0.7969, 0.25]]}}, "values": {"formation_energy_eV_per_atom": -0.733, "energy_above_hull_meV_per_atom": 15, "cohesive_energy_eV_per_atom": 3.31, "band_gap_eV": 5.07, "gap_is_direct": false, "least_direct_gap_eV": 5.26, "density_g_per_cm3": 2.18, "volume_Å3_per_atom": 11.83, "magnetic_order": "none", "dimensions_of_bonding": 3, "is_polar": false, "nearest_neighbours_Å": {"N–H": 1.02, "H–Cl": 2.43, "Rb–N": 3.15}, "neighbours": {"Rb": "8 N (4 at 3.15 and 4 at 3.81 Å) and 4 Cl (2 at 3.47 and 2 at 3.51 Å) [distorted RbN₈Cl₄ cuboctahedron]", "N": "3 H at 1.02 Å and 4 Rb (2 at 3.15 and 2 at 3.81 Å, the nearest two 100° apart)", "H1": "1 N at 1.02 Å, facing 1 N at 2.61 Å (N–H···N 147°)", "H2": "1 N at 1.02 Å, facing 1 Cl at 2.43 Å (N–H···Cl 158°)", "Cl": "4 H at 2.43 Å (bonded to other atoms) and 4 Rb (2 at 3.47 and 2 at 3.51 Å)"}, "lowest_mixture_of_other_formulas": [{"formula": "NH3", "space_group": "P2_13", "share_of_atoms": 0.8, "formation_energy_eV_per_atom": -0.365, "structure_is_from": "the Materials Project"}, {"formula": "RbCl", "space_group": "Pm-3m", "share_of_atoms": 0.2, "formation_energy_eV_per_atom": -2.282, "structure_is_from": "the Materials Project"}], "energy_above_that_mixture_meV_per_atom": 15}, "notes_on_the_results": {"notes": ["The crystal's relaxation began in space group C2/c with 20 atoms in the primitive cell, and ended within 0.03 Å of the higher symmetry of space group Ibam.", "The crystal's strongest bonds, judged by their lengths, formed chains before its relaxation, and now form a three-dimensional network. A bond that joins them, Rb–N, has shortened from 4.07 to 3.15 Å.", "Started from a learned potential's guess instead, DFT relaxes the crystal into another form, which isn't clearly lower.", "The RbCl in the mixture lies 5 meV per atom below its usual form, which is in space group Fm-3m (COD 9009736).", "No moments survive from a start with parallel spins.", "The band gap is indirect, from the zone-boundary point k = (0, 0, 1) to Γ. The least direct gap lies at Γ. Here k is in the reciprocal axes of the conventional cell."]}, "run_times": {"relaxation_and_ground_state": ["The learned potential PET-MAD, first guess at the structure, which DFT may not use (20 atoms): 20 s on 4 vCPUs (AMD EPYC).", "r²SCAN+rVV10 single point, 3 runs (20 atoms): from 5 s (45 k-points, spin-polarised) to 30 s (180 k-points) on 16 vCPUs (Intel Xeon), summing to 46 s.", "r²SCAN+rVV10 relaxation, 6 runs (20 atoms): from 4 s (48 k-points, 2 steps) to 18 s (24 k-points, 12 steps) on 16 vCPUs (Intel Xeon), summing to 68 s.", "r²SCAN+rVV10 single point with band energies (20 atoms, 48 k-points, bands at 68 k-points): 10 s on 16 vCPUs (Intel Xeon).", "r²SCAN+rVV10 single point with band energies (20 atoms, 48 k-points, bands at 10 k-points): 17 s on 4 vCPUs (Intel Xeon).", "Together these used 36 vCPU-minutes."]}}